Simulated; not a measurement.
{"formula": "K2Mn(SO4)2·2H2O", "space_group": "P-1", "property": "relaxed structure and ground state", "method": {"name": "r²SCAN+U (U = 1.7 eV on Mn)", "program": "dft", "in_general": "The crystal is relaxed with density functional theory in a plane-wave PAW code, using r²SCAN+U, with spin. That is r²SCAN, a meta-GGA functional, with Dudarev's U of 1.4 eV on Ti, 1 eV on V, 1 eV on Cr, 1.7 eV on Mn, 2.5 eV on Fe, 2.3 eV on Co, 2.4 eV on Ni, 2.7 eV on Mo and 3 eV on W. DFT starts from a learned potential's guess (PET-MAD or PET-OMat) where that lies near the starting structure, and from the starting structure too where the guess goes far. A few collinear magnetic orders are tried wherever a moment survives, and the relaxation keeps the starting symmetry unless such an order, or an order of the orbitals, lowers it. All this is at 0 K, for perfectly ordered crystals, without zero-point energy, spin–orbit coupling or long-range dispersion forces. Each U acts on the metal's d orbitals, made orthogonal to its neighbours' orbitals. Shinagawa et al. fitted the values to oxides' enthalpies and cathodes' voltages (2026, arXiv:2611.35542), and we refitted V's and Fe's to measured enthalpies, since theirs act on other orbitals and are too strong on these. With a U the d electrons can settle in several states. So where a magnetic ion's electrons have a choice of orbitals, or a magnet has little or no gap, the DFT code searches for the lowest state within the cell. Where its orbitals have less symmetry than the crystal, the atoms are free to follow. Bonding puts some charge into orbitals that are formally empty, most often under 0.4 of an electron for each orbital and spin, but up to about 0.75 in those that point at the anions around trivalent or tetravalent Mn or Ni. So a d shell's printed occupations add up to more than its ion's count, by about 0.3 for a divalent ion in an oxide, 1 for a trivalent one, 2 for a tetravalent one, and 2 to 4.5 where it is formally empty.", "caveats": ["The reference energies of O₂, F₂, Cl₂ and each metal with a U, and most values of U, were fitted to measured formation enthalpies, which may have included this crystal's."]}, "caution": "Some of these results are doubtful; see the notes after them.", "structure": {"cell": {"a": 6.543, "b": 7.312, "c": 10.693, "alpha": 72.76, "beta": 74.07, "gamma": 69.93}, "sites": [["K", "2i", 0.2102, 0.249, 0.0994], ["K", "2i", 0.2635, 0.733, 0.43], ["Mn", "2i", 0.2465, 0.0321, 0.7496], ["H", "2i", 0.1616, 0.4315, 0.7173], ["H", "2i", 0.2638, 0.6563, 0.8612], ["H", "2i", 0.3694, 0.6769, 0.7082], ["H", "2i", 0.3659, 0.3355, 0.7923], ["S", "2i", 0.2559, 0.7748, 0.075], ["S", "2i", 0.2679, 0.2274, 0.4138], ["O", "2i", 0.0746, 0.3693, 0.36], ["O", "2i", 0.1113, 0.8752, 0.1846], ["O", "2i", 0.142, 0.6585, 0.0417], ["O", "2i", 0.1903, 0.1068, 0.5468], ["O", "2i", 0.235, 0.7271, 0.7721], ["O", "2i", 0.2931, 0.3187, 0.729], ["O", "2i", 0.3087, 0.9327, 0.9558], ["O", "2i", 0.3929, 0.087, 0.323], ["O", "2i", 0.4165, 0.3324, 0.4255], ["O", "2i", 0.4646, 0.6446, 0.1184]], "relaxed_in": "r²SCAN+U (U = 1.7 eV on Mn)", "starting_structure": "a measured one from the Crystallography Open Database", "before_relaxation": {"space_group": "P-1", "cell": {"a": 6.574, "b": 7.332, "c": 10.7, "alpha": 72.89, "beta": 73.91, "gamma": 69.77}, "sites": [["K", "2i", 0.2094, 0.2512, 0.0997], ["K", "2i", 0.265, 0.734, 0.4267], ["Mn", "2i", 0.2475, 0.0274, 0.7495], ["H", "2i", 0.181, 0.409, 0.7205], ["H", "2i", 0.271, 0.668, 0.841], ["H", "2i", 0.335, 0.685, 0.718], ["H", "2i", 0.337, 0.327, 0.7836], ["S", "2i", 0.254, 0.7761, 0.0755], ["S", "2i", 0.2665, 0.2269, 0.4162], ["O", "2i", 0.0743, 0.3671, 0.363], ["O", "2i", 0.1087, 0.8808, 0.1824], ["O", "2i", 0.1417, 0.6583, 0.0441], ["O", "2i", 0.1894, 0.1053, 0.5476], ["O", "2i", 0.238, 0.7229, 0.7717], ["O", "2i", 0.2877, 0.3141, 0.7306], ["O", "2i", 0.3091, 0.9291, 0.9554], ["O", "2i", 0.3931, 0.089, 0.3244], ["O", "2i", 0.412, 0.3316, 0.4296], ["O", "2i", 0.4595, 0.6484, 0.1208]]}}, "values": {"volume_Å3_per_atom": 11.85, "density_g_per_cm3": 2.66, "formation_energy_eV_per_atom": -1.728, "band_gap_eV": 4.8, "least_direct_gap_eV": 4.99, "magnetic_order": "antiferromagnetic", "net_spin_moment_μB_per_formula_unit": 0.0, "largest_atomic_spin_moment_μB": 4.29}, "measured": ["Measured at an unlisted temperature: a = 6.574 Å, b = 7.332 Å, c = 10.700 Å, α = 72.89°, β = 73.91° and γ = 69.77° (Zeitschrift für Kristallographie 217, 242, 2002; COD 8103745). The relaxed volume is 0.7% smaller. In the measured cell, the relaxed fractional coordinates put every atom but H within 0.06 Å of its measured place, and every H within 0.27 Å. A measured place of H is often rough, above all where it was found with X-rays, which hardly see H and put it too near the atom that it is bonded to."], "notes_on_the_results": {"notes": ["Relaxed K₂Mn(SO₄)₂·2H₂O: space group P-1, 38 atoms in the primitive cell, 11.85 Å³ per atom, 2.66 g/cm³", "Neighbours: K1 has 9 O at 2.73 to 2.98 Å. K2 has 8 O at 2.76 to 3.17 Å [1 more O at 3.40 Å]. Mn has 6 O at 2.16 to 2.22 Å [MnO₆ octahedron, angles 85 to 96°]. H1 and H2 have 1 O at 0.97 to 0.98 Å, and face 1 O at 1.88 to 1.91 Å (O–H···O 141 to 161°). H3 and H4 have 1 O at 0.98 to 0.99 Å, and face 1 O at 1.70 to 1.71 Å (O–H···O 162 to 170°). S1 and S2 have 4 O at 1.47 to 1.50 Å. O1, O3 and O9 have 1 S at 1.47 to 1.48 Å and 2 K at 2.76 to 2.98 Å. O2, O7 and O8 have 1 S at 1.49 to 1.50 Å, 1 Mn at 2.17 to 2.22 Å (S–O–Mn 131 to 135°) and 2 K at 2.73 to 2.94 Å. O4 has 1 S at 1.49 Å, 1 Mn at 2.18 Å (S–O–Mn 138°) and 2 K at 2.76 and 3.17 Å. O5 and O6 have 2 H at 0.97 to 0.99 Å (107 to 109° apart), 1 Mn at 2.16 to 2.20 Å and 1 K at 2.83 to 2.89 Å. O10 has 1 S at 1.48 Å and 1 K at 2.81 Å. The shortest K–S distance is 3.37 Å, K–Mn 3.92 Å and K–K 3.96 Å.", "DFT ends in this structure both from the starting structure and from a learned potential's guess.", "Formation energy: −1.728 eV per atom, from bcc K (space group Im-3m), Mn's fitted energy, H₂ molecules, orthorhombic S₈ (space group Fddd) and O₂'s fitted energy.", "Magnetism: antiferromagnetic, with no net moment. Spins are opposed in all of the Mn–Mn pairs at 5.42 Å and in all at 5.52 Å. The spins form alternating (001) layers, 5.0 Å apart. The moments within atomic spheres, whose radii are about 0.4 of each atom's shortest bond and so grow with it, are Mn ±4.29 μB.", "This is the lowest state found from 16 collinear starts. On the structure relaxed from parallel spins, rougher runs with fewer k-points give the states these energies in meV per Mn, by the share of Mn–Mn pairs that are opposed: all at 5.42 Å, all at 5.52 Å, none at 6.54 Å and all at 7.31 Å, −2.2; all at 5.42 Å, all at 5.52 Å, all at 6.54 Å and all at 7.31 Å, −2.2; this order (all at 5.42 Å, all at 5.52 Å, none at 6.54 Å and none at 7.31 Å), −2.1; all at 5.42 Å, all at 5.52 Å, all at 6.54 Å and none at 7.31 Å, −2.1; parallel, 0. With the full k-points, and relaxed only where that promised a gain, this state lies 2.1 meV per Mn below parallel spins. Relaxing this order promised next to no gain, so its structure is the one to which the parallel start relaxed. The order that is lowest in the list has no final run to set against this one, so the pattern of the opposed spins is in doubt. The list leaves out further states, from −1.2 up.", "Occupations of the d shells' natural orbitals, out of 1 for each spin, with U = 1.7 eV on Mn: Mn, majority 1.00 × 3, 0.99 × 2 and minority 0.08, 0.07, 0.02 × 2, 0.01.", "Band gap (r²SCAN+U): 4.80 eV, indirect, from the zone-boundary point k = (0.5, 0.5, 0) to Γ. The least direct gap is 4.99 eV, at Γ. Here k is in the reciprocal axes of the conventional cell."], "on_the_method": {"caveats": ["Relaxing this order promised next to no gain, so its structure is the one to which the parallel start relaxed. The order that is lowest in the list has no final run to set against this one, so the pattern of the opposed spins is in doubt."]}}, "run_times": {"this_calculation": ["The learned potential PET-OMat, first guess at the structure, which DFT may not use (38 atoms): 15 s on 4 vCPUs (Intel Xeon).", "r²SCAN+U single point, 26 runs (spin-polarised): from 6 s (38 atoms, 18 k-points, light settings) to 56 s (38 atoms, 90 k-points) on 16 vCPUs, summing to 6.6 min.", "r²SCAN+U relaxation, 2 runs (38 atoms, 18 k-points, spin-polarised, 8 steps): 22 to 25 s each on 16 vCPUs (AMD EPYC).", "r²SCAN+U single point with band energies, 2 runs (38 atoms, 90 k-points, spin-polarised): 78 s (bands at 37 k-points) and 2.2 min (bands at 114 k-points) on 16 vCPUs (AMD EPYC).", "Together these used 2.9 vCPU-hours."]}}